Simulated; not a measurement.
{"formula": "YPt7Sn2P2", "space_group": "I4/mmm", "property": "relaxed structure and formation energy", "method": {"name": "r²SCAN", "program": "our DFT code", "known_error": "On alloys and other crystals with few anions or none in our tests, it missed measured formation enthalpies by 0.05 eV per atom and volumes by 1.5% on average. Its competing phases and elements may have used any of our builds. Put on one zero, their energies agreed within 0.13 meV per atom in nine of ten, but about one magnetic run in fifty ended in another state."}, "notes": ["A learned potential took the relaxation's first steps, and DFT finished it. No distortion of lower symmetry was looked for, except any that an order of spins or orbitals brings, so the crystal may be unstable against one.", "The values with spin–orbit coupling rest on a further run, with no atom moved. All the others leave it out. In our tests on six compounds, our DFT code and VASP differed by 0.01 eV per atom on average in the coupling's effect on the formation energy.", "The hull is built from a list of measured and predicted phases of these elements, in the same method. Most of those were relaxed by a learned potential and then loosely by DFT, which in a few left the potential's cell as it was.", "In our tests the cohesive energies of 22 transition metals missed by 0.4 eV per atom on average, and a compound carries its elements' errors in proportion.", "The states at the Fermi level are averaged over about 0.1 eV.", "A label such as Pt1 counts that element's sites, in the structure's order.", "Our list of phases has no other structure of this formula, so none was compared.", "r²SCAN puts grey tin, the reference for Sn, about 0.1 eV per atom too far below white tin, the metal (against the real difference in Mehl et al., arXiv:2010.07168). So a metal's formation energy can be about 0.1 eV too high for each Sn atom, as our fit to measured intermetallics also finds, with a wide scatter. That changes its energy above the hull only where elemental Sn is a competing phase."], "structure": {"cell": {"a": 3.912, "c": 29.921}, "sites": [["Y", "2a", 0, 0, 0], ["Pt", "2b", 0, 0, 0.5], ["Pt", "4e", 0, 0, 0.3054], ["Pt", "8g", 0, 0.5, 0.0742], ["Sn", "4e", 0, 0, 0.213], ["P", "4e", 0, 0, 0.3819]], "relaxed_in": "r²SCAN", "before_relaxation": {"source": "a calculated one from the Alexandria database", "space_group": "I4/mmm", "cell": {"a": 3.944, "c": 30.137}, "sites": [["Y", "2a", 0, 0, 0], ["Pt", "2b", 0, 0, 0.5], ["Pt", "4e", 0, 0, 0.3056], ["Pt", "8g", 0, 0.5, 0.074], ["Sn", "4e", 0, 0, 0.2126], ["P", "4e", 0, 0, 0.3821]]}}, "values": {"formation_energy_eV_per_atom": -0.726, "energy_above_hull_meV_per_atom": 70, "cohesive_energy_eV_per_atom": 5.49, "band_gap_eV": 0.0, "states_at_fermi_level_per_eV_per_atom": 0.3, "unenhanced_sommerfeld_coefficient_mJ_per_K2_per_mol_of_atoms": 0.71, "density_g_per_cm3": 12.72, "volume_Å3_per_atom": 19.08, "magnetic_order": "none", "formation_energy_with_spin_orbit_eV_per_atom": -0.689, "band_gap_with_spin_orbit_eV": 0.0, "states_at_fermi_level_with_spin_orbit_per_eV_per_atom": 0.29, "dimensions_of_bonding": 3, "is_polar": false, "nearest_neighbours_Å": {"Pt–P": 2.29, "Pt–Sn": 2.77, "Y–Pt": 2.77}, "neighbours": {"Y": "12 Pt (4 at 2.77 and 8 at 2.96 Å) [cuboctahedron]", "Pt1": "4 Y at 2.77 Å and 8 Pt at 2.96 Å [cuboctahedron]", "Pt2": "1 P at 2.29 Å and 5 Sn (1 at 2.77 and 4 at 2.82 Å)", "Pt3": "2 P at 2.36 Å (112° apart), 6 Pt (4 at 2.77 and 2 at 2.96 Å) and 2 Y at 2.96 Å", "Sn": "5 Pt (1 at 2.77 and 4 at 2.82 Å) [square pyramid]", "P": "5 Pt (1 at 2.29 and 4 at 2.36 Å)"}, "shortest_distances_of_other_pairs_Å": {"Sn–Sn": 3.54, "Y–Y": 3.91}, "lowest_mixture_of_other_formulas": [{"formula": "YPt5P", "space_group": "P4/mmm", "share_of_atoms": 0.438, "formation_energy_eV_per_atom": -0.867, "structure_is_from": "our own calculations"}, {"formula": "PtSn", "space_group": "P6_3/mmc", "share_of_atoms": 0.333, "formation_energy_eV_per_atom": -0.607, "structure_is_from": "the Materials Project"}, {"formula": "PtP2", "space_group": "Pa-3", "share_of_atoms": 0.125, "formation_energy_eV_per_atom": -0.794, "structure_is_from": "the Materials Project"}, {"formula": "YPt3P", "space_group": "P4mm", "share_of_atoms": 0.104, "formation_energy_eV_per_atom": -1.109, "structure_is_by_analogy": true}], "energy_above_that_mixture_meV_per_atom": 70}, "notes_on_the_results": {"notes": ["The formation energy is relative to hcp Y (ferromagnetic in r²SCAN, unlike the real metal; the moments lower that metal by about 40 meV per Y atom), fcc Pt, grey Sn and black P (measured enthalpies usually start from red P or else from white P, which lies higher).", "No lower state came from starting with parallel spins."]}, "run_times": {"relaxation_and_ground_state": ["The learned potential PET-MAD, first guess at the structure, which DFT may not use (12 atoms): 12 s on 4 vCPUs (AMD EPYC).", "Our DFT code, r²SCAN single point, 5 runs (12 atoms): from 7 s (49 k-points, spin-polarised) to 24 s (243 k-points, spin-polarised, light settings) on 4 vCPUs (AMD EPYC), summing to 72 s.", "Our DFT code, r²SCAN relaxation (12 atoms, 200 k-points, 6 steps): 9 s on 16 vCPUs (AMD EPYC).", "Our DFT code, r²SCAN single point with band energies (12 atoms, 200 k-points, bands at 119 k-points): 12 s on 16 vCPUs (AMD EPYC).", "Our DFT code, r²SCAN single point with density of states (12 atoms, 81 k-points, 648-point k-mesh for the density of states): 14 s on 4 vCPUs (AMD EPYC).", "Our DFT code, r²SCAN+SOC single point with density of states (12 atoms, 81 k-points, 648-point k-mesh for the density of states): 27 s on 16 vCPUs (AMD EPYC).", "Together these used 19 vCPU-minutes."]}}